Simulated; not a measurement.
{"formula": "CaO", "space_group": "Fm-3m", "property": "the elastic constants, and the bulk, shear and Young's moduli", "method": {"name": "small strains, starting from the crystal as relaxed in MS2", "program": "VASP 6.6.1", "run_in": "MS2", "as_run": ["VASP strained the relaxed crystal, in MS2."], "in_general": "The cell is strained slightly along each independent direction, its atoms are relaxed, and the elastic constants are read from the stresses, in the ground state's own method and magnetic order. The moduli are Hill's means for a dense polycrystal at 0 K. They say how a perfect crystal gives at first, and nothing of when it yields or breaks. Our DFT code, VASP or ABINIT gives the forces and stresses, and our own scripts fit the constants to them. Outside our DFT code they also relax the atoms, and they correct VASP's stress for its cutoff."}, "notes": ["VASP strained the relaxed crystal, in MS2."], "values": {"bulk_modulus_in_GPa": 114, "shear_modulus_in_GPa": 81, "Young's_modulus_in_GPa": 197}, "structure": {"cell": {"a": 4.796}, "sites": [["Ca", "4a", 0, 0, 0], ["O", "4b", 0.5, 0.5, 0.5]], "relaxed_in": "MS2", "starting_structure": "a measured one from the Crystallography Open Database"}, "notes_on_the_results": {"notes": ["Elastic constants in GPa (atoms relaxed under strains of about 1%): C₁₁ = 226, C₁₂ = 57.9, C₄₄ = 79.3.", "A polycrystal, by Hill's mean: bulk modulus 114 GPa, shear modulus 81.1 GPa, Young's modulus 197 GPa, Poisson's ratio 0.21."]}, "run_times": {"this_calculation": ["The learned potential PET-OMat, finite-difference Hessian to precondition DFT's relaxation, 2 runs (2 atoms): 1 s each on 4 vCPUs (Intel Xeon).", "VASP, MS2 relaxation in a fixed cell for the elastic constants, 2 runs (2 atoms, 9×9×9 k-mesh, 1 step): 23 to 26 s each on 4 vCPUs (AMD EPYC).", "Together these used 3.4 vCPU-minutes."]}}